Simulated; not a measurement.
{"series": "the step X• + H₂S → X–SH + H (X is the site's own atom), at the dangling bonds in a stack of SiO₂ on strained Si₀.₇₅Ge₀.₂₅(001)", "what_changes": "the site", "about": "These values are gathered from the members' own records, and the series may have further members that aren't given here. A pair of members is compared in the methods that have both. The methods disagree on it if two put it in opposite orders, each by more than any stated margin, and it's otherwise too close to tell if one is within that margin. Signs are counted likewise. A percentage is null where the mean size is within the margin. Agreement between methods doesn't show that they're right.", "quantities": [{"quantity": "the barrier from the start, in eV", "methods_and_checks": ["Plane-wave PAW DFT, with waves that fade out about a cutoff of 510 eV and end at 561, the one k-point (¼, ¼, ¼) and 0.01 eV of Gaussian smearing. A learned potential proposed each route, and r²SCAN and HSE06 each relaxed its ends and its elastic band, unless a member's note says otherwise. The other hybrids are single points on HSE06's path, and the other functionals on r²SCAN's. Each member has its own lowest route, so the partner atoms can differ, as well as what the series changes. A route has a start and an end. Each is this route's own local minimum, with the reactants or the products side by side, and their lowest form can lie well under it. A site alone was relaxed once from the clean stack's structure, with no search for lower forms. Against 10 measured activation energies of H₂'s reaction with dangling bonds and of the H's loss, with zero-point terms, HSE06 was 0.35 eV off on average (16% of their size). That missed our marks, but beat predicting no change between like cases. The others' mean misses were: HISS 0.36 eV (17%), r²SCAN 0.39 eV (18%). At the Si and Ge of a channel, its barriers counted from H₂ in the gas were on average 0.33 eV too low (21%), and its energies to free an H atom 0.48 eV too high (18%). Some of the measured barriers count from H₂ dissolved in the oxide, which could move that first error by 0.1 eV (6%) either way. Those are all in Si, SiGe, SiC or SiO₂, and no other material's, passivant's or step's energy was checked. On SiO₂ on strained Si₀.₇₅Ge₀.₂₅(001): The disorder of so small a cell leaves a built-in field of about 0.5 V/nm in the film, in HSE06, which shifts its levels with depth. The alloy's order has two planes of pure Si and two of half Ge in turn, which a trend with depth will follow. The three planes beside interface 2 have no Ge."], "members": [{"member": "a dangling bond on Si, backed by three O, at H113, 3.6 Å into the amorphous SiO₂ from interface 2, strained Si₀.₇₅Ge₀.₂₅(001) under SiO₂", "HSE06": 0.19, "HISS": 0.21, "LC-ωPBE": 0.27, "r²SCAN": 0.15, "r²SCAN+rVV10": 0.15, "RPBE": 0.27}, {"member": "a dangling bond on Si, backed by two Si and one Ge (a centre of the Pb family), at H106, 0.9 Å into the Si₀.₇₅Ge₀.₂₅ from interface 1, strained Si₀.₇₅Ge₀.₂₅(001) under SiO₂", "note": "In HSE06 the step between the relaxed ends differs from its name, as Si100–S209 is bonded at both ends. In HSE06 and r²SCAN the H that is given off ends bonded to Si90, and not as a free atom. In HSE06 the program warned that an end may lie above its minimum, which would make the barrier from it too low. The two paths differ in whether Si100–S209 changes, so some of the functionals' spread may come from that.", "HSE06": 0.42, "HISS": 0.55, "LC-ωPBE": 0.72, "r²SCAN": 0.42, "r²SCAN+rVV10": 0.42, "RPBE": 0.31}, {"member": "a dangling bond on Si, backed by two Si and one Ge (a model of the Pb1 centre), at H109, 1.0 Å into the Si₀.₇₅Ge₀.₂₅ from interface 1, strained Si₀.₇₅Ge₀.₂₅(001) under SiO₂", "note": "In HSE06 the step between the relaxed ends differs from its name, as Si125–S209 also forms. In HSE06 and r²SCAN the program warned that an end may lie above its minimum, which would make the barrier from it too low. In r²SCAN the end lies under 0.03 eV below the top, and so is hardly a minimum. The two paths differ in whether Si125–S209 changes, so some of the functionals' spread may come from that.", "HSE06": 1.63, "HISS": 1.67, "LC-ωPBE": 1.71, "r²SCAN": 1.73, "r²SCAN+rVV10": 1.71, "RPBE": 1.84}], "agreement": {"margin": 0.05, "all methods": {"on_each_member's_sign": {"agree": 3, "disagree": 0}, "on_each_pair's_order": {"agree": 2, "disagree": 0, "too_close_to_tell": 1}}, "HISS against HSE06": {"on_each_member's_sign": {"agree": 3, "disagree": 0}, "on_each_pair's_order": {"agree": 3, "disagree": 0}, "mean_difference": 0.0633, "mean_absolute_difference_as_percent_of_the_mean_size": 8.5, "mean_absolute_difference_in_changes_between_members_as_percent_of_their_mean_size": 7.6}, "LC-ωPBE against HSE06": {"on_each_member's_sign": {"agree": 3, "disagree": 0}, "on_each_pair's_order": {"agree": 3, "disagree": 0}, "mean_difference": 0.153, "mean_absolute_difference_as_percent_of_the_mean_size": 20.5, "mean_absolute_difference_in_changes_between_members_as_percent_of_their_mean_size": 15.3}, "r²SCAN against HSE06": {"on_each_member's_sign": {"agree": 3, "disagree": 0}, "on_each_pair's_order": {"agree": 3, "disagree": 0}, "mean_difference": 0.02, "mean_absolute_difference_as_percent_of_the_mean_size": 6.3, "mean_absolute_difference_in_changes_between_members_as_percent_of_their_mean_size": 9.7}, "r²SCAN+rVV10 against HSE06": {"on_each_member's_sign": {"agree": 3, "disagree": 0}, "on_each_pair's_order": {"agree": 3, "disagree": 0}, "mean_difference": 0.0133, "mean_absolute_difference_as_percent_of_the_mean_size": 5.4, "mean_absolute_difference_in_changes_between_members_as_percent_of_their_mean_size": 8.3}, "RPBE against HSE06": {"on_each_member's_sign": {"agree": 3, "disagree": 0}, "on_each_pair's_order": {"agree": 2, "disagree": 0, "too_close_to_tell": 1}, "mean_difference": 0.06, "mean_absolute_difference_as_percent_of_the_mean_size": 17.9, "mean_absolute_difference_in_changes_between_members_as_percent_of_their_mean_size": 22.2}}}, {"quantity": "the reverse barrier, in eV", "methods_and_checks": ["Plane-wave PAW DFT, with waves that fade out about a cutoff of 510 eV and end at 561, the one k-point (¼, ¼, ¼) and 0.01 eV of Gaussian smearing. A learned potential proposed each route, and r²SCAN and HSE06 each relaxed its ends and its elastic band, unless a member's note says otherwise. The other hybrids are single points on HSE06's path, and the other functionals on r²SCAN's. Each member has its own lowest route, so the partner atoms can differ, as well as what the series changes. A route has a start and an end. Each is this route's own local minimum, with the reactants or the products side by side, and their lowest form can lie well under it. A site alone was relaxed once from the clean stack's structure, with no search for lower forms. Against 10 measured activation energies of H₂'s reaction with dangling bonds and of the H's loss, with zero-point terms, HSE06 was 0.35 eV off on average (16% of their size). That missed our marks, but beat predicting no change between like cases. The others' mean misses were: HISS 0.36 eV (17%), r²SCAN 0.39 eV (18%). At the Si and Ge of a channel, its barriers counted from H₂ in the gas were on average 0.33 eV too low (21%), and its energies to free an H atom 0.48 eV too high (18%). Some of the measured barriers count from H₂ dissolved in the oxide, which could move that first error by 0.1 eV (6%) either way. Those are all in Si, SiGe, SiC or SiO₂, and no other material's, passivant's or step's energy was checked. On SiO₂ on strained Si₀.₇₅Ge₀.₂₅(001): The disorder of so small a cell leaves a built-in field of about 0.5 V/nm in the film, in HSE06, which shifts its levels with depth. The alloy's order has two planes of pure Si and two of half Ge in turn, which a trend with depth will follow. The three planes beside interface 2 have no Ge."], "members": [{"member": "a dangling bond on Si, backed by three O, at H113, 3.6 Å into the amorphous SiO₂ from interface 2, strained Si₀.₇₅Ge₀.₂₅(001) under SiO₂", "HSE06": 0.1, "HISS": 0.2, "LC-ωPBE": 0.25, "r²SCAN": 0.07, "r²SCAN+rVV10": 0.08, "RPBE": 0.0}, {"member": "a dangling bond on Si, backed by two Si and one Ge (a centre of the Pb family), at H106, 0.9 Å into the Si₀.₇₅Ge₀.₂₅ from interface 1, strained Si₀.₇₅Ge₀.₂₅(001) under SiO₂", "note": "In HSE06 the step between the relaxed ends differs from its name, as Si100–S209 is bonded at both ends. In HSE06 and r²SCAN the H that is given off ends bonded to Si90, and not as a free atom. In HSE06 the program warned that an end may lie above its minimum, which would make the barrier from it too low. The two paths differ in whether Si100–S209 changes, so some of the functionals' spread may come from that.", "HSE06": 0.84, "HISS": 1.03, "LC-ωPBE": 1.17, "r²SCAN": 0.91, "r²SCAN+rVV10": 0.92, "RPBE": 0.72}, {"member": "a dangling bond on Si, backed by two Si and one Ge (a model of the Pb1 centre), at H109, 1.0 Å into the Si₀.₇₅Ge₀.₂₅ from interface 1, strained Si₀.₇₅Ge₀.₂₅(001) under SiO₂", "note": "In HSE06 the step between the relaxed ends differs from its name, as Si125–S209 also forms. In HSE06 and r²SCAN the program warned that an end may lie above its minimum, which would make the barrier from it too low. In r²SCAN the end lies under 0.03 eV below the top, and so is hardly a minimum. The two paths differ in whether Si125–S209 changes, so some of the functionals' spread may come from that.", "HSE06": 0.15, "HISS": 0.19, "LC-ωPBE": 0.26, "r²SCAN": 0.01, "r²SCAN+rVV10": 0.01, "RPBE": 0.07}], "agreement": {"margin": 0.05, "all methods": {"on_each_member's_sign": {"agree": 1, "disagree": 0, "too_close_to_tell": 2}, "on_each_pair's_order": {"agree": 2, "disagree": 1}}, "HISS against HSE06": {"on_each_member's_sign": {"agree": 3, "disagree": 0}, "on_each_pair's_order": {"agree": 2, "disagree": 0, "too_close_to_tell": 1}, "mean_difference": 0.11, "mean_absolute_difference_as_percent_of_the_mean_size": 30.3, "mean_absolute_difference_in_changes_between_members_as_percent_of_their_mean_size": 20.3}, "LC-ωPBE against HSE06": {"on_each_member's_sign": {"agree": 3, "disagree": 0}, "on_each_pair's_order": {"agree": 2, "disagree": 0, "too_close_to_tell": 1}, "mean_difference": 0.197, "mean_absolute_difference_as_percent_of_the_mean_size": 54.1, "mean_absolute_difference_in_changes_between_members_as_percent_of_their_mean_size": 29.7}, "r²SCAN against HSE06": {"on_each_member's_sign": {"agree": 2, "disagree": 0, "too_close_to_tell": 1}, "on_each_pair's_order": {"agree": 2, "disagree": 0, "too_close_to_tell": 1}, "mean_difference": -0.0333, "mean_absolute_difference_as_percent_of_the_mean_size": 22.0, "mean_absolute_difference_in_changes_between_members_as_percent_of_their_mean_size": 28.4}, "r²SCAN+rVV10 against HSE06": {"on_each_member's_sign": {"agree": 2, "disagree": 0, "too_close_to_tell": 1}, "on_each_pair's_order": {"agree": 2, "disagree": 0, "too_close_to_tell": 1}, "mean_difference": -0.0267, "mean_absolute_difference_as_percent_of_the_mean_size": 22.0, "mean_absolute_difference_in_changes_between_members_as_percent_of_their_mean_size": 29.7}, "RPBE against HSE06": {"on_each_member's_sign": {"agree": 2, "disagree": 0, "too_close_to_tell": 1}, "on_each_pair's_order": {"agree": 2, "disagree": 0, "too_close_to_tell": 1}, "mean_difference": -0.1, "mean_absolute_difference_as_percent_of_the_mean_size": 27.5, "mean_absolute_difference_in_changes_between_members_as_percent_of_their_mean_size": 5.4}}}, {"quantity": "the reaction energy, in eV", "methods_and_checks": ["Plane-wave PAW DFT, with waves that fade out about a cutoff of 510 eV and end at 561, the one k-point (¼, ¼, ¼) and 0.01 eV of Gaussian smearing. A learned potential proposed each route, and r²SCAN and HSE06 each relaxed its ends and its elastic band, unless a member's note says otherwise. The other hybrids are single points on HSE06's path, and the other functionals on r²SCAN's. Each member has its own lowest route, so the partner atoms can differ, as well as what the series changes. A route has a start and an end. Each is this route's own local minimum, with the reactants or the products side by side, and their lowest form can lie well under it. A site alone was relaxed once from the clean stack's structure, with no search for lower forms. Against 10 measured activation energies of H₂'s reaction with dangling bonds and of the H's loss, with zero-point terms, HSE06 was 0.35 eV off on average (16% of their size). That missed our marks, but beat predicting no change between like cases. The others' mean misses were: HISS 0.36 eV (17%), r²SCAN 0.39 eV (18%). At the Si and Ge of a channel, its barriers counted from H₂ in the gas were on average 0.33 eV too low (21%), and its energies to free an H atom 0.48 eV too high (18%). Some of the measured barriers count from H₂ dissolved in the oxide, which could move that first error by 0.1 eV (6%) either way. Those are all in Si, SiGe, SiC or SiO₂, and no other material's, passivant's or step's energy was checked. On SiO₂ on strained Si₀.₇₅Ge₀.₂₅(001): The disorder of so small a cell leaves a built-in field of about 0.5 V/nm in the film, in HSE06, which shifts its levels with depth. The alloy's order has two planes of pure Si and two of half Ge in turn, which a trend with depth will follow. The three planes beside interface 2 have no Ge."], "members": [{"member": "a dangling bond on Si, backed by three O, at H113, 3.6 Å into the amorphous SiO₂ from interface 2, strained Si₀.₇₅Ge₀.₂₅(001) under SiO₂", "HSE06": 0.09, "HISS": 0.01, "LC-ωPBE": 0.02, "r²SCAN": 0.07, "r²SCAN+rVV10": 0.06, "RPBE": 0.27}, {"member": "a dangling bond on Si, backed by two Si and one Ge (a centre of the Pb family), at H106, 0.9 Å into the Si₀.₇₅Ge₀.₂₅ from interface 1, strained Si₀.₇₅Ge₀.₂₅(001) under SiO₂", "note": "In HSE06 the step between the relaxed ends differs from its name, as Si100–S209 is bonded at both ends. In HSE06 and r²SCAN the H that is given off ends bonded to Si90, and not as a free atom. In HSE06 the program warned that an end may lie above its minimum, which would make the barrier from it too low. The two paths differ in whether Si100–S209 changes, so some of the functionals' spread may come from that.", "HSE06": -0.42, "HISS": -0.48, "LC-ωPBE": -0.45, "r²SCAN": -0.49, "r²SCAN+rVV10": -0.5, "RPBE": -0.41}, {"member": "a dangling bond on Si, backed by two Si and one Ge (a model of the Pb1 centre), at H109, 1.0 Å into the Si₀.₇₅Ge₀.₂₅ from interface 1, strained Si₀.₇₅Ge₀.₂₅(001) under SiO₂", "note": "In HSE06 the step between the relaxed ends differs from its name, as Si125–S209 also forms. In HSE06 and r²SCAN the program warned that an end may lie above its minimum, which would make the barrier from it too low. In r²SCAN the end lies under 0.03 eV below the top, and so is hardly a minimum. The two paths differ in whether Si125–S209 changes, so some of the functionals' spread may come from that.", "HSE06": 1.48, "HISS": 1.48, "LC-ωPBE": 1.46, "r²SCAN": 1.72, "r²SCAN+rVV10": 1.7, "RPBE": 1.78}], "agreement": {"margin": 0.05, "all methods": {"on_each_member's_sign": {"agree": 2, "disagree": 0, "too_close_to_tell": 1}, "on_each_pair's_order": {"agree": 3, "disagree": 0}}, "HISS against HSE06": {"on_each_member's_sign": {"agree": 2, "disagree": 0, "too_close_to_tell": 1}, "on_each_pair's_order": {"agree": 3, "disagree": 0}, "mean_difference": -0.0467, "mean_absolute_difference_as_percent_of_the_mean_size": 7.0, "mean_absolute_difference_in_changes_between_members_as_percent_of_their_mean_size": 4.2}, "LC-ωPBE against HSE06": {"on_each_member's_sign": {"agree": 2, "disagree": 0, "too_close_to_tell": 1}, "on_each_pair's_order": {"agree": 3, "disagree": 0}, "mean_difference": -0.04, "mean_absolute_difference_as_percent_of_the_mean_size": 6.0, "mean_absolute_difference_in_changes_between_members_as_percent_of_their_mean_size": 2.6}, "r²SCAN against HSE06": {"on_each_member's_sign": {"agree": 3, "disagree": 0}, "on_each_pair's_order": {"agree": 3, "disagree": 0}, "mean_difference": 0.05, "mean_absolute_difference_as_percent_of_the_mean_size": 16.6, "mean_absolute_difference_in_changes_between_members_as_percent_of_their_mean_size": 16.3}, "r²SCAN+rVV10 against HSE06": {"on_each_member's_sign": {"agree": 3, "disagree": 0}, "on_each_pair's_order": {"agree": 3, "disagree": 0}, "mean_difference": 0.0367, "mean_absolute_difference_as_percent_of_the_mean_size": 16.6, "mean_absolute_difference_in_changes_between_members_as_percent_of_their_mean_size": 15.8}, "RPBE against HSE06": {"on_each_member's_sign": {"agree": 3, "disagree": 0}, "on_each_pair's_order": {"agree": 3, "disagree": 0}, "mean_difference": 0.163, "mean_absolute_difference_as_percent_of_the_mean_size": 24.6, "mean_absolute_difference_in_changes_between_members_as_percent_of_their_mean_size": 15.3}}}, {"quantity": "the top's height over the separated reactants, with the site neutral, any molecule in the gas and any carrier at the band edge of Si₀.₇₅Ge₀.₂₅, in eV", "methods_and_checks": ["Plane-wave PAW DFT, with waves that fade out about a cutoff of 510 eV and end at 561, the one k-point (¼, ¼, ¼) and 0.01 eV of Gaussian smearing. A learned potential proposed each route, and r²SCAN and HSE06 each relaxed its ends and its elastic band, unless a member's note says otherwise. The other hybrids are single points on HSE06's path, and the other functionals on r²SCAN's. Each member has its own lowest route, so the partner atoms can differ, as well as what the series changes. A route has a start and an end. Each is this route's own local minimum, with the reactants or the products side by side, and their lowest form can lie well under it. A site alone was relaxed once from the clean stack's structure, with no search for lower forms. Against 10 measured activation energies of H₂'s reaction with dangling bonds and of the H's loss, with zero-point terms, HSE06 was 0.35 eV off on average (16% of their size). That missed our marks, but beat predicting no change between like cases. The others' mean misses were: HISS 0.36 eV (17%), r²SCAN 0.39 eV (18%). At the Si and Ge of a channel, its barriers counted from H₂ in the gas were on average 0.33 eV too low (21%), and its energies to free an H atom 0.48 eV too high (18%). Some of the measured barriers count from H₂ dissolved in the oxide, which could move that first error by 0.1 eV (6%) either way. Those are all in Si, SiGe, SiC or SiO₂, and no other material's, passivant's or step's energy was checked. On SiO₂ on strained Si₀.₇₅Ge₀.₂₅(001): The disorder of so small a cell leaves a built-in field of about 0.5 V/nm in the film, in HSE06, which shifts its levels with depth. The alloy's order has two planes of pure Si and two of half Ge in turn, which a trend with depth will follow. The three planes beside interface 2 have no Ge."], "members": [{"member": "a dangling bond on Si, backed by three O, at H113, 3.6 Å into the amorphous SiO₂ from interface 2, strained Si₀.₇₅Ge₀.₂₅(001) under SiO₂", "HSE06": 0.26, "HISS": 0.28, "LC-ωPBE": 0.41, "r²SCAN": 0.01, "r²SCAN+rVV10": -0.29, "RPBE": 0.64}, {"member": "a dangling bond on Si, backed by two Si and one Ge (a centre of the Pb family), at H106, 0.9 Å into the Si₀.₇₅Ge₀.₂₅ from interface 1, strained Si₀.₇₅Ge₀.₂₅(001) under SiO₂", "note": "In HSE06 the step between the relaxed ends differs from its name, as Si100–S209 is bonded at both ends. In HSE06 and r²SCAN the H that is given off ends bonded to Si90, and not as a free atom. In HSE06 the program warned that an end may lie above its minimum, which would make the barrier from it too low. The two paths differ in whether Si100–S209 changes, so some of the functionals' spread may come from that.", "HSE06": 1.08, "HISS": 1.16, "LC-ωPBE": 1.4, "r²SCAN": 0.81, "r²SCAN+rVV10": 0.48, "RPBE": 1.5}, {"member": "a dangling bond on Si, backed by two Si and one Ge (a model of the Pb1 centre), at H109, 1.0 Å into the Si₀.₇₅Ge₀.₂₅ from interface 1, strained Si₀.₇₅Ge₀.₂₅(001) under SiO₂", "note": "In HSE06 the step between the relaxed ends differs from its name, as Si125–S209 also forms. In HSE06 and r²SCAN the program warned that an end may lie above its minimum, which would make the barrier from it too low. In r²SCAN the end lies under 0.03 eV below the top, and so is hardly a minimum. The two paths differ in whether Si125–S209 changes, so some of the functionals' spread may come from that.", "HSE06": 1.98, "HISS": 1.95, "LC-ωPBE": 2.03, "r²SCAN": 1.78, "r²SCAN+rVV10": 1.43, "RPBE": 2.72}], "agreement": {"margin": 0.05, "all methods": {"on_each_member's_sign": {"agree": 2, "disagree": 1}, "on_each_pair's_order": {"agree": 3, "disagree": 0}}, "HISS against HSE06": {"on_each_member's_sign": {"agree": 3, "disagree": 0}, "on_each_pair's_order": {"agree": 3, "disagree": 0}, "mean_difference": 0.0233, "mean_absolute_difference_as_percent_of_the_mean_size": 3.9, "mean_absolute_difference_in_changes_between_members_as_percent_of_their_mean_size": 6.4}, "LC-ωPBE against HSE06": {"on_each_member's_sign": {"agree": 3, "disagree": 0}, "on_each_pair's_order": {"agree": 3, "disagree": 0}, "mean_difference": 0.173, "mean_absolute_difference_as_percent_of_the_mean_size": 15.7, "mean_absolute_difference_in_changes_between_members_as_percent_of_their_mean_size": 15.7}, "r²SCAN against HSE06": {"on_each_member's_sign": {"agree": 2, "disagree": 0, "too_close_to_tell": 1}, "on_each_pair's_order": {"agree": 3, "disagree": 0}, "mean_difference": -0.24, "mean_absolute_difference_as_percent_of_the_mean_size": 21.7, "mean_absolute_difference_in_changes_between_members_as_percent_of_their_mean_size": 4.1}, "r²SCAN+rVV10 against HSE06": {"on_each_member's_sign": {"agree": 2, "disagree": 1}, "on_each_pair's_order": {"agree": 3, "disagree": 0}, "mean_difference": -0.567, "mean_absolute_difference_as_percent_of_the_mean_size": 51.2, "mean_absolute_difference_in_changes_between_members_as_percent_of_their_mean_size": 2.9}, "RPBE against HSE06": {"on_each_member's_sign": {"agree": 3, "disagree": 0}, "on_each_pair's_order": {"agree": 3, "disagree": 0}, "mean_difference": 0.513, "mean_absolute_difference_as_percent_of_the_mean_size": 46.4, "mean_absolute_difference_in_changes_between_members_as_percent_of_their_mean_size": 20.9}}}]}